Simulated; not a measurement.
{"formula": "YScSb", "space_group": "I4/mmm", "property": "electric field gradients and quadrupole couplings", "method": {"name": "r²SCAN+rVV10", "program": "dft", "known_error": "In our tests on 74 crystals, none a known magnet or with a U, 83 quadrupole couplings lay typically 10% from the measured ones, but small ones can be far off, and in four salts with nearly degenerate d orbitals Fe's Mössbauer splittings were mostly 1.6 to 3 times too large."}, "notes": ["The gradients are for atoms at rest. Vzz is the tensor's principal value of largest size. A coupling is the size of eQVzz/h, for the isotope's tabulated quadrupole moment Q (Stone, IAEA, INDC(NDS)-0833, 2021).", "Spin–orbit coupling is left out, which can move the gradients at and beside Sb. In our tests it moved some heavy elements' by next to nothing, and Bi's in Bi₂Se₃ by over half.", "The gradients are those of the magnetic state, whose order, uneven filling of the orbitals or slight distortion can give a site a gradient or an asymmetry that the structure's symmetry forbids. Where it makes a site's atoms differ, the largest is given. An NQR line leaves out the hyperfine field of that order, which would split it.", "The remaining notes are on the crystal's structure and ground state.", "r²SCAN+rVV10 can give a metal moments that are too large, or that the real one lacks, and can choose the wrong order."], "caution": "Some of these results are doubtful; see the notes after them.", "structure": {"cell": {"a": 4.335, "c": 16.368}, "sites": [["Y", "4e", 0, 0, 0.1766], ["Sc", "4c", 0, 0.5, 0], ["Sb", "4e", 0, 0, 0.3689]], "relaxed_in": "r²SCAN+rVV10", "starting_structure": "a calculated one from the Open Quantum Materials Database"}, "values": {"sites": {"Y": {"Vzz_1e21_V_per_m2": -3.57, "asymmetry": 0.0}, "Sc": {"Vzz_1e21_V_per_m2": -2.28, "asymmetry": 0.09, "isotope": "45Sc", "quadrupole_coupling_size_MHz": 12.1, "highest_NQR_line_MHz": 2.59}, "Sb": {"Vzz_1e21_V_per_m2": 1.73, "asymmetry": 0.0, "Vzz_axis": "along c (towards a neighbouring Y)", "isotope": "121Sb", "quadrupole_coupling_size_MHz": 22.7, "highest_NQR_line_MHz": 6.8}}}, "ground_state": {"method": "r²SCAN+rVV10", "program": "dft", "energy_above_hull_meV_per_atom": 22, "magnetic_order": "ferromagnetic"}, "notes_on_the_results": {"notes": ["By Löwdin's projections, Sb's p orbital along the axis of Vzz holds 1.34 electrons, and the two across it 1.33 each on average. These counts move charge from anions to cations, so they compare only between sites with like neighbours, and to about 0.03 electron. In our tests an imbalance of under 0.2 electron followed the gradient poorly.", "At Y and Sc, a coarser mesh of k-points may change the gradient by up to a quarter, or by 0.04 × 10²¹ V/m² where it is small.", "The remaining notes are on the crystal's structure and ground state.", "The crystal lies 22 meV per atom above another structure of this formula, one built by analogy with a form of TbScSb, in space group P4/nmm."]}, "run_times": {"this_property": ["r²SCAN+rVV10 single point with electric field gradients, 2 runs (6 atoms, spin-polarised): 44 s (1,600 k-points) and 51 s (2,700 k-points) on 16 vCPUs.", "r²SCAN+rVV10 single point (6 atoms, 576 k-points, spin-polarised): 57 s on 4 vCPUs (AMD EPYC).", "Together these used 29 vCPU-minutes."]}}